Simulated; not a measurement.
{"formula": "ZrVRu", "space_group": "Imma", "property": "Bader charges", "method": {"name": "r²SCAN, with Bader's analysis of the density", "program": "our DFT code", "known_error": "In our tests on over 100 crystals, our DFT code's and VASP's mean charges of an element differed by 0.01 e in the median, and by about 0.3 e at most, in perchlorates, where our DFT code's match a calculation with all the electrons."}, "notes": ["A Bader charge is not an oxidation state: in a salt it's usually smaller, and in an alloy it also counts how the atoms share the space.", "Our own script averages the atoms' charges, and gives any maximum of the density on a bond between two like atoms of a non-metal or metalloid to those atoms.", "Electrons between the atoms, as in an electride, count as an atom's unless the density has a maximum there."], "structure": {"cell": {"a": 5.123, "b": 5.481, "c": 6.972}, "sites": [["Zr", "4e", 0, 0.25, 0.6287], ["V", "4c", 0.25, 0.25, 0.25], ["Ru", "4a", 0, 0, 0]], "relaxed_in": "r²SCAN", "starting_structure": "a calculated one from the Alexandria database"}, "values": {"mean_charges_e": {"Zr": 1.4, "V": 0.37, "Ru": -1.77}, "mean_basin_volumes_Å3": {"Zr": 14.4, "V": 12.9, "Ru": 21.6}}, "ground_state": {"method": "r²SCAN", "program": "our DFT code", "energy_above_hull_meV_per_atom": 55, "magnetic_order": "none"}, "run_times": {"this_property": ["Our DFT code, r²SCAN single point with Bader charges (6 atoms, 10×10×10 k-mesh): 29 s on 4 vCPUs (AMD EPYC)."]}}